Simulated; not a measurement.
{"formula": "La2NiO4", "space_group": "P4_2/ncm", "property": "Bader charges", "method": {"name": "r²SCAN+U (U = 2.4 eV on Ni), with Bader's analysis of the density", "program": "our DFT code", "known_error": "In our tests on over 100 crystals, our DFT code's and VASP's mean charges of an element differed by 0.01 e in the median, and by about 0.3 e at most, in perchlorates, where our DFT code's match a calculation with all the electrons."}, "notes": ["A Bader charge is not an oxidation state: in a salt it's usually smaller, and in an alloy it also counts how the atoms share the space.", "Our own script averages the atoms' charges, and gives any maximum of the density on a bond between two like atoms of a non-metal or metalloid to those atoms.", "The remaining notes are on the crystal's structure and ground state.", "In our tests on oxides of divalent Mn or Ni, the gap in r²SCAN with a U was mostly too narrow, by up to 1.8 eV.", "r²SCAN+U can choose the wrong magnetic order, or give one to a crystal that really has none."], "structure": {"origin_choice": 2, "cell": {"a": 5.549, "c": 12.434}, "sites": [["La", "8i", 0.0104, 0.0104, 0.1366], ["Ni", "4c", 0, 0, 0.5], ["O", "4a", 0.75, 0.25, 0], ["O", "4e", 0.25, 0.25, 0.4802], ["O", "8i", 0.0393, 0.0393, 0.6779]], "relaxed_in": "r²SCAN+U (U = 2.4 eV on Ni)", "starting_structure": "a measured one from the Crystallography Open Database"}, "values": {"mean_charges_e": {"La": 2.1, "Ni": 1.26, "O": -1.36}, "mean_basin_volumes_Å3": {"La": 18.2, "Ni": 8.1, "O": 12.8}}, "ground_state": {"method": "r²SCAN+U", "program": "our DFT code", "energy_above_hull_meV_per_atom": 10, "magnetic_order": "antiferromagnetic"}, "run_times": {"this_property": ["Our DFT code, r²SCAN+U single point with Bader charges (28 atoms, 100 k-points, spin-polarised): 59 s on 16 vCPUs (AMD EPYC)."]}}